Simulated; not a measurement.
{"formula": "BaSi2", "space_group": "P4_332", "property": "dielectric response", "method": {"name": "r²SCAN perturbation theory, at 0 K", "program": "dft", "known_error": "In our tests against measurements, in r²SCAN, electronic permittivities were typically 5% off (81 crystals)."}, "notes": ["The remaining notes are on the crystal's structure and ground state.", "A real form can lie above another if it is made at high pressure or temperature. DFT can also misrank two forms, as r²SCAN puts rutile above anatase, and hcp Co above bcc."], "caution": "Some of these results are doubtful; see the notes after them.", "structure": {"cell": {"a": 6.74}, "sites": [["Ba", "4a", 0.125, 0.125, 0.125], ["Si", "8c", 0.4178, 0.4178, 0.4178]], "relaxed_in": "r²SCAN", "starting_structure": "a calculated one from the Materials Project"}, "values": {"static_permittivity": null, "electronic_permittivity": null, "ionic_permittivity": null, "refractive_index": null, "principal_refractive_indices": null, "birefringence": null, "reflectance_below_the_gap": null, "electronic_polarisability_Å3_per_formula_unit": null, "static_permittivity_tensor": null, "electronic_permittivity_tensor": null, "born_charges_e": null, "infrared_active_frequencies_cm-1": null, "permittivity_that_each_adds": null, "other_optical_frequencies_cm-1": null, "highest_polar_longitudinal_frequency_cm-1": null}, "ground_state": {"method": "r²SCAN", "program": "dft", "energy_above_hull_meV_per_atom": 21, "magnetic_order": "none"}, "notes_on_the_results": {"notes": ["The k-mesh may be coarse for the vibrations. It wasn't refined further, since a small error in their forces would change the static permittivity by under 4%.", "The numbers that follow are only as calculated, and are too unsure to count as results. In r²SCAN the least direct gap is only 0.18 eV, under our limit of 0.3 eV, below which the response to a field may not be converged.", "Electronic permittivity ε∞, with the ions held: 23.52. Well below the gap and above the vibrations, the mean gives a refractive index of 4.849. The least direct gap is only 0.18 eV in r²SCAN, whose gaps are usually too narrow, so the electronic permittivity and the figures that grow with it may be too large. In our tests r²SCAN's ε∞ was 7% above measurement in GaAs, but 29% in Cu₂O, whose band edge has d states.", "Born charges in e, as means over directions: Ba +3.04, Si −1.52 (principal values −3.36, −0.60 and −0.60).", "Static permittivity, with the ions free and the cell held: 31.8. Of the 8.24 that the ions add to the mean permittivity, 4.81 comes from the vibration at 125 cm⁻¹ (kinetic energy 69% Si and 31% Ba) and 2.53 from that at 218 cm⁻¹ (98% Si). The lowest vibration that adds 0.1 or more is at 85 cm⁻¹ (94% Ba), and adds 0.40. The polar vibrations' mean frequency, weighted by what each adds and taken over inverse squares, is 140 cm⁻¹.", "Optical vibrations at Γ, without the longitudinal shift, in cm⁻¹: 58, 81 (×2), 85* (×3), 98 (×3), 125* (×3), 173 (×2), 200, 205, 218* (×3), 237 (×3), 248* (×3), 330 (×3), 344 (×2), 351 (×3). Those marked * are infrared-active. The lowest optical vibration's kinetic energy is 99% Ba, and the highest one's 100% Si. With the field that a long polar wave brings, the polar vibrations reach 252 cm⁻¹ at most, so the highest frequency is still the 351 of one that isn't polar.", "The remaining notes are on the crystal's structure and ground state.", "The crystal lies 21 meV per atom above another structure of this formula, one from the Materials Project in space group Pnma.", "In r²SCAN, a gap as narrow as this crystal's is often half the real one, or less."]}, "run_times": {"this_property": ["r²SCAN DFPT Γ-point phonons, permittivity and Born charges with their ground state (12 atoms, 128 k-points, further k-points of its own for the field's response): 76 s on 16 vCPUs (AMD EPYC)."]}}